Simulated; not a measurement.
{"material": "P4/nmm LaOBr(001) on Pm-3m RuAl(100)", "what": "A dielectric film's permittivity, and the inverse capacitance of its ideal interface, calculated in r²SCAN+rVV10", "check_against_measurements": "The interface capacitance from this method failed its check against measurements, so it is only an ideal, abrupt interface's and shouldn't be taken for a real device's. On six measured capacitors it did worse than guessing, being about 60 m²/F too low for two of amorphous Al₂O₃, for which sapphire stood in, and from 7 too low to 9 too high for the others. The permittivities were far better than guessing, but also missed the bars that were set beforehand: the static one through a few crystals with soft modes, and the electronic one narrowly.", "cell": {"method": "Both lattices are from r²SCAN+rVV10 in VASP, and the electrode is strained to fit the film. This is the pair's smallest fit, whose faces needn't be those that would grow. The learned potential PET-MAD, with D3's dispersion, relaxed 32 placings and chose the endings and how the two lie. r²SCAN+rVV10 in our DFT code then relaxed the stack to 0.01 eV/Å, within any symmetry that it nearly had, and with the electrode's last 3 Å held where that potential left it. The DFT runs have no spin. It wasn't searched for unstable modes, and nothing tests whether the two would react.", "film": {"bulk_lattice_lengths_A": [4.143, 4.143, 7.401], "atoms": 30, "thickness_between_outer_atoms_A": 35.1, "plane_at_the_interface_before_relaxing": "1 Br"}, "electrode": {"bulk_lattice_lengths_A": [2.979, 2.979, 2.979], "atoms": 16, "thickness_between_outer_atoms_A": 10.4, "plane_at_the_interface_before_relaxing": "2 Ru", "strain_in_the_plane": "−1.6% and −1.6%"}, "shortest_distance_across": "2.59 Å, from the electrode's Ru to the film's Br"}, "definitions": "The permittivity is along the film's normal. For a film of thickness t, 1/C per area is t/(ε ε₀) plus this one interface's inverse capacitance, and a capacitor's other interface adds its own. t counts from where the film would begin if all its atoms had the density of its middle, and each Å by which that plane is moved into the film adds 11.29/ε m²/F. A negative value only means that the film acts thinner than t. The added oxide thickness is the same quantity in Å of SiO₂. The electrode's imperfect screening is included. A small part of that, the Fermi level's rise within its bands, was worked out from its levels outside the program. Here t counts from 0.93 Å above the electrode's highest atom. Our DFT code's own output counts t from the input's dielectric_boundary, midway between the two sides, and lacks that small part, so it prints another value.", "with_relaxed_ions": {"method": "r²SCAN+rVV10, on 6×6 k-points with 0.15 eV of Gaussian smearing. A charged sheet over the film draws in 3×10¹² electrons per cm², and the values come from a straight line through the potential's change in the film. The ions relax in its field, at 0 K, with the film free along its normal and in shear but clamped in its plane. Constant forces cancel those that the first relaxation left.", "program": "Our DFT code (PAW, 500 eV)", "known_error": "The permittivity was a median of 4% from measurements at room temperature, on 39 crystals, but four of the five measured above 30 came out 18 to 110% too high. The inverse capacitance failed its check, and in trials on about 40 stacks a thicker film, a tighter relaxation or an electrode's finer k-mesh moved it by up to 0.8 m²/F, but for one that then fell into another structure. Along one direction, this crystal's permittivity was 37% too high in a stack and 23% in the bulk.", "errors_from_the_lines_bend_and_any_leak_alone": {"permittivity": 0.04, "inverse_capacitance_m2_per_F": 0.06}, "static_permittivity": 11.1, "inverse_interface_capacitance_m2_per_F": -1.2, "added_oxide_thickness_A": -0.4}, "with_frozen_ions": {"method": "r²SCAN+rVV10, on 6×6 k-points with 0.15 eV of Gaussian smearing. A charged sheet over the film draws in 3×10¹² electrons per cm², and the values come from a straight line through the potential's change in the film. The ions are frozen.", "program": "Our DFT code (PAW, 500 eV)", "known_error": "The permittivity was 5% too high on average, against 36 measured crystals. This inverse capacitance wasn't compared with measurements. A k-mesh twice as fine moved it by up to 0.3 m²/F on ten electrodes. VASP repeated it within 0.5 on five of the six stacks that had a value in both codes.", "errors_from_the_lines_bend_and_any_leak_alone": {"permittivity": 0.003, "inverse_capacitance_m2_per_F": 0.04}, "electronic_permittivity": 4.27, "inverse_interface_capacitance_m2_per_F": -3.1, "added_oxide_thickness_A": -1.1}, "bulk_crystal": {"method": "The dielectric response of the film's bulk crystal in r²SCAN+rVV10, along the film's normal, at 0 K and in a fixed cell", "program": "our DFT code", "known_error": "Against measurements, the electronic value was 5% too high on average (41 crystals). The static one was a median of 5% off (43), but up to 60% too high where a mode is soft, and over three times too high in rutile.", "pressure_at_this_lattice_GPa": 0.1, "static_permittivity": 11.1, "electronic_permittivity": 4.27}, "structure": {"about": "As relaxed above. The first 30 atoms are the film's.", "cell_in_the_plane_A": [[4.143, 0.0], [0.0, 4.143]], "symbols": "Br La O O La Br Br La O O La Br Br La O O La Br Br La O O La Br Br La O O La Br Al Ru Al Ru Al Ru Al Ru Al Ru Al Ru Al Ru Al Ru", "positions_A": "2.07 0.00 53.41; 0.00 2.07 51.83; 0.00 0.00 50.63; 2.07 2.07 50.63; 2.07 0.00 49.44; 0.00 2.07 47.95; 2.07 0.00 45.91; 0.00 2.07 44.41; 0.00 0.00 43.22; 2.07 2.07 43.22; 2.07 0.00 42.02; 0.00 2.07 40.53; 2.07 0.00 38.50; 0.00 2.07 37.01; 0.00 0.00 35.81; 2.07 2.07 35.81; 2.07 0.00 34.61; 0.00 2.07 33.12; 2.07 0.00 31.09; 0.00 2.07 29.60; 0.00 0.00 28.40; 2.07 2.07 28.40; 2.07 0.00 27.21; 0.00 2.07 25.72; 2.07 0.00 23.69; 0.00 2.07 22.20; 0.00 4.14 21.00; 2.07 2.07 21.00; 2.07 0.00 19.80; 0.00 2.07 18.33; 1.03 3.11 6.00; 1.03 1.04 7.31; 1.03 3.11 8.86; 1.04 1.03 10.37; 1.02 3.10 11.86; 1.05 1.02 13.37; 0.97 3.04 14.83; 1.18 0.89 16.36; 3.11 1.04 6.00; 3.11 3.11 7.31; 3.11 1.04 8.86; 3.10 3.11 10.37; 3.12 1.05 11.86; 3.09 3.13 13.37; 3.17 1.10 14.83; 2.96 3.26 16.36"}, "run_times": ["structure search with the learned potential PET-MAD and D3 (46 atoms): 102 s on 16 vCPUs (AMD EPYC).", "r²SCAN+rVV10 relaxation of the stack in our DFT code (46 atoms): 153 s on 16 vCPUs (AMD EPYC).", "r²SCAN+rVV10 gating of the stack with frozen ions in our DFT code (46 atoms): 138 s on 16 vCPUs (AMD EPYC).", "r²SCAN+rVV10 gating of the stack with relaxed ions in our DFT code (46 atoms): 594 s on 16 vCPUs (AMD EPYC).", "r²SCAN+rVV10 dielectric response of the bulk crystal in our DFT code (6 atoms): 66 s on 16 vCPUs (Intel Xeon)."]}